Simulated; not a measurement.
{"series": "the reactions of one bond (at Hf250–O208, one of the stack's own Hf–O bonds) in a stack of HfO₂/nitrided SiO₂ on Si(001), by the reagent", "what_changes": "the reagent", "about": "These values are gathered from the members' own records, and the series may have further members that aren't given here. A pair of members is compared in the methods that have both. The methods disagree on it if two put it in opposite orders, each by more than any stated margin, and it's otherwise too close to tell if one is within that margin. Signs are counted likewise. A percentage is null where the mean size is within the margin. Agreement between methods doesn't show that they're right.", "quantities": [{"quantity": "the barrier from the start, in eV", "methods_and_checks": ["Plane-wave PAW DFT, with waves that fade out about a cutoff of 510 eV and end at 561, the one k-point (¼, ¼, ¼) and 0.01 eV of Gaussian smearing. A learned potential proposed each route, and r²SCAN and HSE06 each relaxed its ends and its elastic band, unless a member's note says otherwise. The other hybrids are single points on HSE06's path, and the other functionals on r²SCAN's. Each member has its own lowest route, so the partner atoms can differ, as well as what the series changes. A route has a start and an end. Each is this route's own local minimum, with the reactants or the products side by side, and their lowest form can lie well under it. Against 10 measured activation energies of H₂'s reaction with dangling bonds and of the H's loss, with zero-point terms, HSE06 was 0.35 eV off on average (16% of their size). That missed our marks, but beat predicting no change between like cases. The others' mean misses were: HISS 0.36 eV (17%), r²SCAN 0.39 eV (18%). At the Si and Ge of a channel, its barriers counted from H₂ in the gas were on average 0.33 eV too low (21%), and its energies to free an H atom 0.48 eV too high (18%). Some of the measured barriers count from H₂ dissolved in the oxide, which could move that first error by 0.1 eV (6%) either way. Those are all in Si, SiGe, SiC or SiO₂, and no other material's, passivant's or step's energy was checked."], "members": [{"member": "HF", "note": "The step is Hf–O + HF → Hf–F + H–O. In HSE06 the program warned that the band's barrier is doubtful. In HSE06 and r²SCAN an atom over 5 Å away moves by over 0.4 Å between the ends, so the energies may include a change in the stack itself. In HSE06 no point of the path is higher than its end, which stands for the top. In r²SCAN the end lies under 0.03 eV below the top, and so is hardly a minimum.", "HSE06": 1.78, "HISS": 1.74, "r²SCAN": 1.7, "r²SCAN+rVV10": 1.67, "RPBE": 1.99}, {"member": "H₂", "note": "The step is Hf–O + H₂ → Hf–H + H–O. In HSE06 and r²SCAN the step between the relaxed ends differs from its name, as Si125–O208 also breaks, H107–Si145 also forms and Si125–H292 also forms. In HSE06 and r²SCAN the program warned that an end may lie above its minimum, which would make the barrier from it too low.", "HSE06": 2.34, "HISS": 2.43, "r²SCAN": 2.5, "r²SCAN+rVV10": 2.55, "RPBE": 2.55}, {"member": "H₂O", "note": "The step is Hf–O + H₂O → Hf–OH + H–O. In HSE06 and r²SCAN the end lies under 0.03 eV below the top, and so is hardly a minimum.", "HSE06": 2.17, "HISS": 2.18, "r²SCAN": 2.12, "r²SCAN+rVV10": 2.08, "RPBE": 2.39}], "agreement": {"margin": 0.05, "all methods": {"on_each_member's_sign": {"agree": 3, "disagree": 0}, "on_each_pair's_order": {"agree": 3, "disagree": 0}}, "HISS against HSE06": {"on_each_member's_sign": {"agree": 3, "disagree": 0}, "on_each_pair's_order": {"agree": 3, "disagree": 0}, "mean_difference": 0.02, "mean_absolute_difference_as_percent_of_the_mean_size": 2.2, "mean_absolute_difference_in_changes_between_members_as_percent_of_their_mean_size": 23.2}, "r²SCAN against HSE06": {"on_each_member's_sign": {"agree": 3, "disagree": 0}, "on_each_pair's_order": {"agree": 3, "disagree": 0}, "mean_difference": 0.01, "mean_absolute_difference_as_percent_of_the_mean_size": 4.6, "mean_absolute_difference_in_changes_between_members_as_percent_of_their_mean_size": 42.9}, "r²SCAN+rVV10 against HSE06": {"on_each_member's_sign": {"agree": 3, "disagree": 0}, "on_each_pair's_order": {"agree": 3, "disagree": 0}, "mean_difference": 0.00333, "mean_absolute_difference_as_percent_of_the_mean_size": 6.5, "mean_absolute_difference_in_changes_between_members_as_percent_of_their_mean_size": 57.1}, "RPBE against HSE06": {"on_each_member's_sign": {"agree": 3, "disagree": 0}, "on_each_pair's_order": {"agree": 3, "disagree": 0}, "mean_difference": 0.213, "mean_absolute_difference_as_percent_of_the_mean_size": 10.2, "mean_absolute_difference_in_changes_between_members_as_percent_of_their_mean_size": 1.8}}}, {"quantity": "the reverse barrier, in eV", "methods_and_checks": ["Plane-wave PAW DFT, with waves that fade out about a cutoff of 510 eV and end at 561, the one k-point (¼, ¼, ¼) and 0.01 eV of Gaussian smearing. A learned potential proposed each route, and r²SCAN and HSE06 each relaxed its ends and its elastic band, unless a member's note says otherwise. The other hybrids are single points on HSE06's path, and the other functionals on r²SCAN's. Each member has its own lowest route, so the partner atoms can differ, as well as what the series changes. A route has a start and an end. Each is this route's own local minimum, with the reactants or the products side by side, and their lowest form can lie well under it. Against 10 measured activation energies of H₂'s reaction with dangling bonds and of the H's loss, with zero-point terms, HSE06 was 0.35 eV off on average (16% of their size). That missed our marks, but beat predicting no change between like cases. The others' mean misses were: HISS 0.36 eV (17%), r²SCAN 0.39 eV (18%). At the Si and Ge of a channel, its barriers counted from H₂ in the gas were on average 0.33 eV too low (21%), and its energies to free an H atom 0.48 eV too high (18%). Some of the measured barriers count from H₂ dissolved in the oxide, which could move that first error by 0.1 eV (6%) either way. Those are all in Si, SiGe, SiC or SiO₂, and no other material's, passivant's or step's energy was checked."], "members": [{"member": "HF", "note": "The step is Hf–O + HF → Hf–F + H–O. In HSE06 the program warned that the band's barrier is doubtful. In HSE06 and r²SCAN an atom over 5 Å away moves by over 0.4 Å between the ends, so the energies may include a change in the stack itself. In HSE06 no point of the path is higher than its end, which stands for the top. In r²SCAN the end lies under 0.03 eV below the top, and so is hardly a minimum.", "HSE06": 0.0, "HISS": 0.0, "r²SCAN": 0.0, "r²SCAN+rVV10": 0.0, "RPBE": 0.0}, {"member": "H₂", "note": "The step is Hf–O + H₂ → Hf–H + H–O. In HSE06 and r²SCAN the step between the relaxed ends differs from its name, as Si125–O208 also breaks, H107–Si145 also forms and Si125–H292 also forms. In HSE06 and r²SCAN the program warned that an end may lie above its minimum, which would make the barrier from it too low.", "HSE06": 0.77, "HISS": 0.85, "r²SCAN": 0.77, "r²SCAN+rVV10": 0.76, "RPBE": 0.67}, {"member": "H₂O", "note": "The step is Hf–O + H₂O → Hf–OH + H–O. In HSE06 and r²SCAN the end lies under 0.03 eV below the top, and so is hardly a minimum.", "HSE06": 0.0, "HISS": 0.0, "r²SCAN": 0.0, "r²SCAN+rVV10": 0.0, "RPBE": 0.0}], "agreement": {"margin": 0.05, "all methods": {"on_each_member's_sign": {"agree": 1, "disagree": 0, "too_close_to_tell": 2}, "on_each_pair's_order": {"agree": 2, "disagree": 0, "too_close_to_tell": 1}}, "HISS against HSE06": {"on_each_member's_sign": {"agree": 1, "disagree": 0, "too_close_to_tell": 2}, "on_each_pair's_order": {"agree": 2, "disagree": 0, "too_close_to_tell": 1}, "mean_difference": 0.0267, "mean_absolute_difference_as_percent_of_the_mean_size": 10.4, "mean_absolute_difference_in_changes_between_members_as_percent_of_their_mean_size": 10.4}, "r²SCAN against HSE06": {"on_each_member's_sign": {"agree": 1, "disagree": 0, "too_close_to_tell": 2}, "on_each_pair's_order": {"agree": 2, "disagree": 0, "too_close_to_tell": 1}, "mean_difference": 0.0, "mean_absolute_difference_as_percent_of_the_mean_size": 0.0, "mean_absolute_difference_in_changes_between_members_as_percent_of_their_mean_size": 0.0}, "r²SCAN+rVV10 against HSE06": {"on_each_member's_sign": {"agree": 1, "disagree": 0, "too_close_to_tell": 2}, "on_each_pair's_order": {"agree": 2, "disagree": 0, "too_close_to_tell": 1}, "mean_difference": -0.00333, "mean_absolute_difference_as_percent_of_the_mean_size": 1.3, "mean_absolute_difference_in_changes_between_members_as_percent_of_their_mean_size": 1.3}, "RPBE against HSE06": {"on_each_member's_sign": {"agree": 1, "disagree": 0, "too_close_to_tell": 2}, "on_each_pair's_order": {"agree": 2, "disagree": 0, "too_close_to_tell": 1}, "mean_difference": -0.0333, "mean_absolute_difference_as_percent_of_the_mean_size": 13.0, "mean_absolute_difference_in_changes_between_members_as_percent_of_their_mean_size": 13.0}}}, {"quantity": "the reaction energy, in eV", "methods_and_checks": ["Plane-wave PAW DFT, with waves that fade out about a cutoff of 510 eV and end at 561, the one k-point (¼, ¼, ¼) and 0.01 eV of Gaussian smearing. A learned potential proposed each route, and r²SCAN and HSE06 each relaxed its ends and its elastic band, unless a member's note says otherwise. The other hybrids are single points on HSE06's path, and the other functionals on r²SCAN's. Each member has its own lowest route, so the partner atoms can differ, as well as what the series changes. A route has a start and an end. Each is this route's own local minimum, with the reactants or the products side by side, and their lowest form can lie well under it. Against 10 measured activation energies of H₂'s reaction with dangling bonds and of the H's loss, with zero-point terms, HSE06 was 0.35 eV off on average (16% of their size). That missed our marks, but beat predicting no change between like cases. The others' mean misses were: HISS 0.36 eV (17%), r²SCAN 0.39 eV (18%). At the Si and Ge of a channel, its barriers counted from H₂ in the gas were on average 0.33 eV too low (21%), and its energies to free an H atom 0.48 eV too high (18%). Some of the measured barriers count from H₂ dissolved in the oxide, which could move that first error by 0.1 eV (6%) either way. Those are all in Si, SiGe, SiC or SiO₂, and no other material's, passivant's or step's energy was checked."], "members": [{"member": "HF", "note": "The step is Hf–O + HF → Hf–F + H–O. In HSE06 the program warned that the band's barrier is doubtful. In HSE06 and r²SCAN an atom over 5 Å away moves by over 0.4 Å between the ends, so the energies may include a change in the stack itself. In HSE06 no point of the path is higher than its end, which stands for the top. In r²SCAN the end lies under 0.03 eV below the top, and so is hardly a minimum.", "HSE06": 1.78, "HISS": 1.74, "r²SCAN": 1.7, "r²SCAN+rVV10": 1.67, "RPBE": 1.99}, {"member": "H₂", "note": "The step is Hf–O + H₂ → Hf–H + H–O. In HSE06 and r²SCAN the step between the relaxed ends differs from its name, as Si125–O208 also breaks, H107–Si145 also forms and Si125–H292 also forms. In HSE06 and r²SCAN the program warned that an end may lie above its minimum, which would make the barrier from it too low.", "HSE06": 1.57, "HISS": 1.58, "r²SCAN": 1.73, "r²SCAN+rVV10": 1.8, "RPBE": 1.88}, {"member": "H₂O", "note": "The step is Hf–O + H₂O → Hf–OH + H–O. In HSE06 and r²SCAN the end lies under 0.03 eV below the top, and so is hardly a minimum.", "HSE06": 2.17, "HISS": 2.18, "r²SCAN": 2.12, "r²SCAN+rVV10": 2.08, "RPBE": 2.39}], "agreement": {"margin": 0.05, "all methods": {"on_each_member's_sign": {"agree": 3, "disagree": 0}, "on_each_pair's_order": {"agree": 2, "disagree": 1}}, "HISS against HSE06": {"on_each_member's_sign": {"agree": 3, "disagree": 0}, "on_each_pair's_order": {"agree": 3, "disagree": 0}, "mean_difference": -0.00667, "mean_absolute_difference_as_percent_of_the_mean_size": 1.1, "mean_absolute_difference_in_changes_between_members_as_percent_of_their_mean_size": 8.3}, "r²SCAN against HSE06": {"on_each_member's_sign": {"agree": 3, "disagree": 0}, "on_each_pair's_order": {"agree": 2, "disagree": 0, "too_close_to_tell": 1}, "mean_difference": 0.01, "mean_absolute_difference_as_percent_of_the_mean_size": 5.3, "mean_absolute_difference_in_changes_between_members_as_percent_of_their_mean_size": 40.0}, "r²SCAN+rVV10 against HSE06": {"on_each_member's_sign": {"agree": 3, "disagree": 0}, "on_each_pair's_order": {"agree": 2, "disagree": 1}, "mean_difference": 0.01, "mean_absolute_difference_as_percent_of_the_mean_size": 7.8, "mean_absolute_difference_in_changes_between_members_as_percent_of_their_mean_size": 56.7}, "RPBE against HSE06": {"on_each_member's_sign": {"agree": 3, "disagree": 0}, "on_each_pair's_order": {"agree": 3, "disagree": 0}, "mean_difference": 0.247, "mean_absolute_difference_as_percent_of_the_mean_size": 13.4, "mean_absolute_difference_in_changes_between_members_as_percent_of_their_mean_size": 16.7}}}, {"quantity": "the top's height over the separated reactants, with the site neutral, any molecule in the gas and any carrier at the band edge of Si, in eV", "methods_and_checks": ["Plane-wave PAW DFT, with waves that fade out about a cutoff of 510 eV and end at 561, the one k-point (¼, ¼, ¼) and 0.01 eV of Gaussian smearing. A learned potential proposed each route, and r²SCAN and HSE06 each relaxed its ends and its elastic band, unless a member's note says otherwise. The other hybrids are single points on HSE06's path, and the other functionals on r²SCAN's. Each member has its own lowest route, so the partner atoms can differ, as well as what the series changes. A route has a start and an end. Each is this route's own local minimum, with the reactants or the products side by side, and their lowest form can lie well under it. Against 10 measured activation energies of H₂'s reaction with dangling bonds and of the H's loss, with zero-point terms, HSE06 was 0.35 eV off on average (16% of their size). That missed our marks, but beat predicting no change between like cases. The others' mean misses were: HISS 0.36 eV (17%), r²SCAN 0.39 eV (18%). At the Si and Ge of a channel, its barriers counted from H₂ in the gas were on average 0.33 eV too low (21%), and its energies to free an H atom 0.48 eV too high (18%). Some of the measured barriers count from H₂ dissolved in the oxide, which could move that first error by 0.1 eV (6%) either way. Those are all in Si, SiGe, SiC or SiO₂, and no other material's, passivant's or step's energy was checked."], "members": [{"member": "HF", "note": "The step is Hf–O + HF → Hf–F + H–O. In HSE06 the program warned that the band's barrier is doubtful. In HSE06 and r²SCAN an atom over 5 Å away moves by over 0.4 Å between the ends, so the energies may include a change in the stack itself. In HSE06 no point of the path is higher than its end, which stands for the top. In r²SCAN the end lies under 0.03 eV below the top, and so is hardly a minimum.", "HSE06": 1.6, "HISS": 1.52, "r²SCAN": 1.31, "r²SCAN+rVV10": 1.11, "RPBE": 2.11}, {"member": "H₂", "note": "The step is Hf–O + H₂ → Hf–H + H–O. In HSE06 and r²SCAN the step between the relaxed ends differs from its name, as Si125–O208 also breaks, H107–Si145 also forms and Si125–H292 also forms. In HSE06 and r²SCAN the program warned that an end may lie above its minimum, which would make the barrier from it too low.", "HSE06": 2.48, "HISS": 2.53, "r²SCAN": 2.58, "r²SCAN+rVV10": 2.53, "RPBE": 2.88}, {"member": "H₂O", "note": "The step is Hf–O + H₂O → Hf–OH + H–O. In HSE06 and r²SCAN the end lies under 0.03 eV below the top, and so is hardly a minimum.", "HSE06": 2.02, "HISS": 1.97, "r²SCAN": 1.72, "r²SCAN+rVV10": 1.46, "RPBE": 2.62}], "agreement": {"margin": 0.05, "all methods": {"on_each_member's_sign": {"agree": 3, "disagree": 0}, "on_each_pair's_order": {"agree": 3, "disagree": 0}}, "HISS against HSE06": {"on_each_member's_sign": {"agree": 3, "disagree": 0}, "on_each_pair's_order": {"agree": 3, "disagree": 0}, "mean_difference": -0.0267, "mean_absolute_difference_as_percent_of_the_mean_size": 3.0, "mean_absolute_difference_in_changes_between_members_as_percent_of_their_mean_size": 14.8}, "r²SCAN against HSE06": {"on_each_member's_sign": {"agree": 3, "disagree": 0}, "on_each_pair's_order": {"agree": 3, "disagree": 0}, "mean_difference": -0.163, "mean_absolute_difference_as_percent_of_the_mean_size": 11.3, "mean_absolute_difference_in_changes_between_members_as_percent_of_their_mean_size": 45.5}, "r²SCAN+rVV10 against HSE06": {"on_each_member's_sign": {"agree": 3, "disagree": 0}, "on_each_pair's_order": {"agree": 3, "disagree": 0}, "mean_difference": -0.333, "mean_absolute_difference_as_percent_of_the_mean_size": 18.0, "mean_absolute_difference_in_changes_between_members_as_percent_of_their_mean_size": 69.3}, "RPBE against HSE06": {"on_each_member's_sign": {"agree": 3, "disagree": 0}, "on_each_pair's_order": {"agree": 3, "disagree": 0}, "mean_difference": 0.503, "mean_absolute_difference_as_percent_of_the_mean_size": 24.8, "mean_absolute_difference_in_changes_between_members_as_percent_of_their_mean_size": 22.7}}}]}